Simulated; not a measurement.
{"formula": "YMnInSe3", "space_group": "P2_1/m", "property": "relaxed structure and formation energy", "method": {"name": "r²SCAN+rVV10", "program": "dft"}, "notes": ["A learned potential took the relaxation's first steps, and DFT finished it. No distortion of lower symmetry was looked for, except any that an order of spins or orbitals brings, so the crystal may be unstable against one.", "The hull is built from a list of measured and predicted phases of these elements, in the same method. Most of those were relaxed by a learned potential and then loosely by DFT, which in a few left the potential's cell as it was.", "In our tests the cohesive energies of 22 transition metals missed by 0.4 eV per atom on average, and a compound carries its elements' errors in proportion.", "A label such as Se1 counts that element's sites, in the structure's order.", "Our list of phases has no other structure of this formula, so none was compared.", "Without a U, the gap in r²SCAN+rVV10 of a compound with moments on an open d shell can be several times too narrow.", "r²SCAN+rVV10 can choose the wrong magnetic order, or give one to a crystal that really has none."], "values": {"formation_energy_eV_per_atom": -1.262, "energy_above_hull_meV_per_atom": 70, "cohesive_energy_eV_per_atom": 4.36, "band_gap_eV": 1.19, "gap_is_direct": false, "least_direct_gap_eV": 1.74, "density_g_per_cm3": 4.98, "volume_Å3_per_atom": 27.55, "magnetic_order": "antiferromagnetic", "kind_of_order_is_decided_in_this_method": true, "net_moment_μB_per_formula_unit": 0.0, "dimensions_of_bonding": 3, "is_polar": false, "nearest_neighbours_Å": {"Mn–Se": 2.5, "Y–Se": 2.8, "In–Se": 3.11}, "neighbours": {"Y": "6 Se at 2.80 to 2.99 Å [YSe₆ octahedron, angles 84 to 100°]", "Mn": "4 Se (2 at 2.50 and 2 at 2.54 Å) and 2 Mn at 2.97 Å [MnSe₄ tetrahedron, angles 107 to 117°]", "In": "5 Se (2 at 3.11, 2 at 3.30 and 1 at 3.60 Å) [2 more Se at 3.78 Å]", "Se1": "3 Y (1 at 2.80 and 2 at 2.88 Å) and 2 In at 3.11 Å", "Se2": "3 Mn (1 at 2.50 and 2 at 2.54 Å), 1 Y at 2.99 Å and 1 In at 3.60 Å", "Se3": "1 Mn at 2.50 Å, 2 Y at 2.84 Å and 2 In at 3.30 Å"}, "shortest_distances_of_other_pairs_Å": {"Y–Mn": 3.52, "Mn–In": 3.84}, "lowest_mixture_of_other_formulas": [{"formula": "Y2Se3", "space_group": "Fddd", "share_of_atoms": 0.417, "formation_energy_eV_per_atom": -2.192, "structure_is_from": "the Materials Project"}, {"formula": "MnSe", "space_group": "P6_3/mmc", "share_of_atoms": 0.333, "formation_energy_eV_per_atom": -0.93, "structure_is_from": "the Materials Project"}, {"formula": "InSe", "space_group": "R3m", "share_of_atoms": 0.167, "formation_energy_eV_per_atom": -0.654, "structure_is_from": "the Materials Project"}, {"formula": "In", "share_of_atoms": 0.083}], "energy_above_that_mixture_meV_per_atom": 70}, "structure": {"cell": {"a": 7.927, "b": 4.084, "c": 10.723, "beta": 107.77}, "sites": [["Y", "2e", 0.1992, 0.25, 0.1351], ["Mn", "2e", 0.5565, 0.25, 0.6052], ["In", "2e", 0.7919, 0.25, 0.2956], ["Se", "2e", 0.0561, 0.25, 0.8615], ["Se", "2e", 0.2684, 0.25, 0.425], ["Se", "2e", 0.5427, 0.25, 0.8348]], "relaxed_in": "r²SCAN+rVV10", "before_relaxation": {"source": "a calculated one from the Open Quantum Materials Database", "space_group": "P2_1/m", "cell": {"a": 8.128, "b": 4.155, "c": 10.601, "beta": 107.58}, "sites": [["Y", "2e", 0.1892, 0.25, 0.1371], ["Mn", "2e", 0.572, 0.25, 0.6119], ["In", "2e", 0.7686, 0.25, 0.2895], ["Se", "2e", 0.0549, 0.25, 0.8575], ["Se", "2e", 0.2689, 0.25, 0.4333], ["Se", "2e", 0.5585, 0.25, 0.8414]]}}, "notes_on_the_results": {"notes": ["Through its 6 Se, Y shares a face with 1 In, edges with 4 Y, 2 Mn and 1 In, and corners with 1 Mn and 6 In. Through its 4 Se, Mn shares edges with 2 Y and 2 Mn, and corners with 1 Y, 2 Mn (Mn–Se–Mn 107°) and 5 In. Through its 5 Se, In shares a face with 1 Y, edges with 1 Y and 2 In, and corners with 6 Y and 5 Mn.", "The formation energy is relative to hcp Y (ferromagnetic in r²SCAN+rVV10, unlike the real metal; the moments lower that metal by about 40 meV per Y atom), antiferromagnetic δ-Mn (lower in r²SCAN+rVV10 than its usual form), fcc In and trigonal Se.", "The band gap is indirect, from the zone-boundary point k = (0.5, 0, −0.5) to the zone-boundary point k = (0, 0.5, 0). The least direct gap lies at the zone-boundary point k = (0.5, 0, −0.5). Here k is in the reciprocal axes of the conventional cell."], "on_the_method": {"known_error": "On compounds with a large volume per atom in our tests, it missed measured formation enthalpies by 0.06 eV per atom and volumes by 1.7% on average. Its competing phases and elements may have used any of our builds. Put on one zero, their energies agreed within 0.13 meV per atom in nine of ten, but about one magnetic run in fifty ended in another state."}}, "run_times": {"relaxation_and_ground_state": ["The learned potential PET-OMat, first guess at the structure, which DFT may not use (12 atoms): 10 s on 4 vCPUs (AMD EPYC).", "r²SCAN+rVV10 single point, 7 runs (12 atoms, spin-polarised): from 13 s to 23 s (both of those: 30 k-points, light settings) on 4 vCPUs (AMD EPYC), summing to 1.9 min.", "r²SCAN+rVV10 single point, 8 runs (24 atoms, spin-polarised, light settings): from 10 s (18 k-points) to 15 s (16 k-points) on 16 vCPUs (AMD EPYC), summing to 97 s.", "r²SCAN+rVV10 relaxation, 4 runs (12 atoms, spin-polarised): from 16 s (120 k-points, 2 steps) to 30 s (30 k-points, 10 steps) on 16 vCPUs (AMD EPYC), summing to 1.7 min.", "r²SCAN+rVV10 single point with band energies, 2 runs (12 atoms, 120 k-points, spin-polarised): 23 s (bands at 24 k-points) and 41 s (bands at 90 k-points) on 16 vCPUs (AMD EPYC).", "Together these used 78 vCPU-minutes."]}}